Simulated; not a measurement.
{"step": "MoCpN* → Mo(Cp)* + N*", "abbreviations": {"Cp": "cyclopentadienyl, C5H5"}, "face": "Mo(111)", "about": "Part of a network of reactions for the thermal atomic layer deposition of Mo on itself. The slab was cut from the crystal at rev-vdW-DF2's lattice (a = 3.149 Å), and is 9.7 Å thick, with its lowest 50% of atoms held. In rev-vdW-DF2 its surface energy is 8% above that of the lowest face that was tried, (110). In rev-vdW-DF2's tests of this slab with Cl, CO and an adatom, a finer k-mesh than the energies' moved an energy of adsorption by up to 0.03 eV (1.5%), a wider cell (where the site was the same) by 0.010 eV (0.6%), and more held layers by 0.06 eV (3.7%), where the percentages are of those energies' mean size.", "method": "Plane-wave PAW DFT in our DFT code. rev-vdW-DF2 made the structures and vibrations, from starts that learned potentials proposed, and r²SCAN+rVV10, optB88-vdW and RPBE are single points on those structures. optB88-vdW is close kin to rev-vdW-DF2, so their agreement shows little, and RPBE has no dispersion, so it binds large fragments too weakly. A star marks what is adsorbed. Each fragment is alone in its cell on a clean face, where a film that grows is crowded and rough. Energies are electronic, with no zero-point energy unless they say so. The slab is Mo84, with its lowest 42 atoms held, in a cell of 1.20 nm² by 27.5 Å, with a dipole correction. Its k-mesh is 2×2 shifted for structures and 3×3 shifted for energies, which are extrapolated from a Gaussian smearing of 0.2 eV. Each energy had a search for lower electronic states. rev-vdW-DF2's also tested for a magnet, and the other methods have spin only where it found one. Wavenumbers are with the slab held still, so by the reduced mass the stretch of a bond to one of its atoms is too low, by up to about half where that atom is much the lighter. Reactants and products are each at their lowest found, and apart, from runs that aren't among those timed here. Atoms count as bonded within 1.22 times the sum of their covalent radii plus 0.1 Å, and hollows of different stacking aren't told apart.", "search": "The learned potential PET-MAD began 18 scans and 40 guesses with the bonds half made, and refined the lowest, which it also tried at 24 other places. Another learned potential climbed from 32 copies of the lowest tops. DFT tried 3 of the lowest paths, and a lower one may exist. Moves between sites and conformers are taken to be faster than the step. One calculator jumped between all these structures, which is the likely cause of any warning on its trajectory's energy.", "known_errors": ["Against 15 barriers of small molecules on Ru, Rh, Ir and NiAl, derived from measurements (three are those of functionals that match molecular beams, one of them RPBE), the mean absolute error was 0.41 eV (46% of the mean size) in rev-vdW-DF2, 0.50 (55%) in r²SCAN+rVV10, 0.35 (39%) in optB88-vdW and 0.16 (18%) in RPBE. On average rev-vdW-DF2 put the 7 from the gas 0.56 eV (77%) too low, the 5 splittings on the surface 0.29 eV (31%) too low and the 3 recombinations 0.28 eV (22%) too high. In rev-vdW-DF2, 29 differences between them of over 0.2 eV (0.87 on average) were 58% off, and 86% had the right sign. So rev-vdW-DF2 missed our pass mark (0.2 eV and 25%, with differences under 50% off and 85% right in sign). RPBE met it. Trends between faces are barely tested. No measured case had a halogen, a precursor or a large ligand, or was on Mo or a silicide.", "In all 26 whole reactions that were checked against tabulated enthalpies (of metal halides, carbonyls and RuO₄), all four methods put the way from the gaseous precursor to the film too far uphill, by a mean 1.6 to 1.9 eV a molecule (47% to 57% of the mean size). Their spread doesn't show this error, and how it's shared among the steps is unknown.", "A random 162 steps were searched again on PET-MAD alone, about three times as hard and from another seed. In rev-vdW-DF2 its top was over 0.1 eV lower (about 14% of a typical barrier) in 24, and that much higher in 11. Only 10 of the lower ones were converged saddles that lead to the products, and those were at most 0.5 eV lower.", "As a test of the program alone, VASP made r²SCAN+rVV10 single points on the same structures for 1099 steps of smaller fragments without spin. Its barriers differed from our DFT code's by a mean 0.004 eV (0.6% of their mean size), and by at most 0.03."], "outcome": "The top is a saddle that was converged on DFT's forces, with a negative curvature along its mode. DFT relaxations from its two sides gave the structures before and after it. Those could stop at 0.05 eV/Å, so either may be a shelf and no true minimum.", "top_above_the_reactants_eV": {"rev-vdW-DF2": 0.84, "r²SCAN+rVV10": 0.87, "optB88-vdW": 0.81, "RPBE": 0.76, "range": "0.11 eV, 13% of their mean size (0.06 eV without RPBE)"}, "reaction_energy_eV": {"rev-vdW-DF2": -0.39, "r²SCAN+rVV10": -0.4, "optB88-vdW": -0.36, "RPBE": -0.4, "range": "0.04 eV, 10% of their mean size (0.04 eV without RPBE)", "signs": "agree"}, "rates": {"about": "By transition-state theory, at kT/h over the highest in free energy of the top and the two sides, with no tunnelling, diffusion or count of equivalent paths. Where two fragments meet, a constant is per site, and is to be multiplied by both coverages. The adsorbate's atoms vibrate harmonically on a rigid slab, with imaginary modes and those under 50 cm⁻¹ raised to that, which understates the entropy of what is loosely bound.", "°C": [200, 300, 400], "forward": {"rev-vdW-DF2_zero_point_change_to_the_top_eV": -0.03, "rev-vdW-DF2_prefactor_over_the_top_at_300_°C_per_s": "6.0e+12", "log10_rate_constant_per_s": {"rev-vdW-DF2": [4.1, 5.7, 6.8], "r²SCAN+rVV10": [3.8, 5.4, 6.6], "optB88-vdW": [4.4, 5.9, 7.0], "RPBE": [5.0, 6.4, 7.3], "range": [1.2, 1.0, 0.7], "range_without_RPBE": [0.6, 0.5, 0.4]}}, "backward": {"rev-vdW-DF2_zero_point_change_to_the_top_eV": -0.02, "rev-vdW-DF2_prefactor_over_the_top_at_300_°C_per_s": "5.4e+12", "log10_rate_constant_per_s": {"rev-vdW-DF2": [-0.2, 2.1, 3.7], "r²SCAN+rVV10": [-0.6, 1.8, 3.4], "optB88-vdW": [0.4, 2.6, 4.1], "RPBE": [0.5, 2.7, 4.2], "range": [1.1, 0.9, 0.8], "range_without_RPBE": [1.0, 0.8, 0.7]}}}, "in_rev-vdW-DF2": {"apart": {"MoCpN*": "Mo to 6 Mo; N to 4 Mo", "Mo(Cp)*": "Mo to 7 Mo", "N*": "N to 4 Mo"}, "along_the_path": {"before": {"eV_against_the_top_on_the_structures_mesh": -0.55, "parting_Mo1–N12_Å": 2.03, "bonded": "Mo to 7 Mo; C to 1 Mo; N to 2 Mo"}, "top": {"eV_against_the_top_on_the_structures_mesh": 0.0, "parting_Mo1–N12_Å": 2.82, "bonded": "Mo to 7 Mo; N to 2 Mo"}, "after": {"eV_against_the_top_on_the_structures_mesh": -1.09, "parting_Mo1–N12_Å": 3.68, "bonded": "Mo to 7 Mo; N to 4 Mo"}}, "at_the_top": {"bonds_to_the_slab_Å": {"Mo1–Mo(s)": [2.61, 2.68, 2.77, 2.88, 3.08, 3.09, 3.11], "N12–Mo(s)": [1.89, 1.92]}, "own_bonds_Å": {"Mo1–C2": 2.36, "Mo1–C4": 2.33, "C2–C4": 1.43, "Mo1–C6": 2.32, "C4–C6": 1.44, "Mo1–C8": 2.35, "C6–C8": 1.43, "Mo1–C10": 2.35, "C2–C10": 1.43, "C8–C10": 1.43}, "bader_charge_e": -1.07, "bader_charges_e": {"Mo1": 0.47, "C2": -0.13, "C4": -0.17, "C6": -0.15, "C8": -0.12, "C10": -0.13, "N12": -1.12}, "work_function_eV": {"clean": 4.27, "with_it": 3.96}, "d_band_centre_of_the_bonded_atoms_when_clean_eV": -0.17, "largest_move_of_a_slab_atom_Å": 0.26, "wavenumbers_cm-1": "216i 39 50 65 125 146 151 322 338 343 509 567 569 574 769 776 784 799 811 855 859 980 983 1035 1043 1088 1235 1326 1342 1393 1398 3083 3112 3130 3141 3153", "structure_Å": "Mo1 0.00 0.00 1.04; C2 0.26 1.33 2.98; H3 0.72 2.31 2.97; C4 -1.13 1.05 2.78; H5 -1.93 1.80 2.68; C6 -1.32 -0.37 2.91; H7 -2.29 -0.88 2.90; C8 -0.05 -0.95 3.18; H9 0.15 -2.01 3.33; C10 0.92 0.09 3.20; H11 1.99 -0.04 3.38; N12 1.95 -2.03 0.81; Mo(s) 0.06 -0.02 -1.57; Mo(s) -2.50 0.46 -0.70; Mo(s) 1.71 1.94 -0.69; Mo(s) 0.78 -2.46 -0.65; Mo(s) -1.72 -1.94 0.07; Mo(s) -0.84 2.35 0.07; Mo(s) 2.72 -0.43 0.18"}}, "run_times": ["a search for a fragment's poses with the learned potential PET-MAD (96 atoms): 686 s on 16 vCPUs (Intel Xeon).", "a search for a step's saddles with the learned potential PET-MAD (96 atoms): 995 s on 16 vCPUs (Intel Xeon).", "rev-vdW-DF2 search for a saddle and its ends in our DFT code, with the learned potential PET-MAD choosing the steps, 2 runs (96 atoms): 1,531 to 4,776 s each on 16 vCPUs (Intel Xeon).", "rev-vdW-DF2 relaxation of a slab in our DFT code (84 atoms): 71 s on 16 vCPUs (Intel Xeon).", "rev-vdW-DF2 single point on a slab in our DFT code, with a search for lower electronic states, 3 runs (84 to 96 atoms): 73 to 967 s each on 16 vCPUs (AMD EPYC, Intel Xeon).", "r²SCAN+rVV10 single point on a slab in our DFT code, with a search for lower electronic states, 2 runs (84 to 96 atoms): 220 to 289 s each on 16 vCPUs (AMD EPYC).", "optB88-vdW single point on a slab in our DFT code, with a search for lower electronic states, 2 runs (84 to 96 atoms): 70 to 165 s each on 16 vCPUs (AMD EPYC, Intel Xeon).", "RPBE single point on a slab in our DFT code, with a search for lower electronic states, 2 runs (84 to 96 atoms): 80 to 88 s each on 16 vCPUs (AMD EPYC).", "searches for saddles and their ends with a learned potential, and not DFT (96 atoms): 53 s on one shared H100.", "rev-vdW-DF2 force constants of an adsorbate by finite differences in our DFT code, 2 runs (96 atoms): 1,433 to 2,189 s each on 16 vCPUs (AMD EPYC, Intel Xeon)."]}